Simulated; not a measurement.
{"formula": "CaTaAs2", "space_group": "R-3m", "property": "magnetic ground state among collinear orders", "method": {"name": "r²SCAN", "program": "dft", "known_error": "On metals with no moment on V to Ni or in an f shell in our tests, it told rightly whether a magnet has a net moment or is an antiferromagnet in 4 of 7, gave moments to 7 of 18 that have no magnetic order, and made weak magnets' moments several times too large. Its competing phases and elements may have used any of our builds. Put on one zero, their energies agreed within 0.13 meV per atom in nine of ten, but about one magnetic run in fifty ended in another state."}, "notes": ["The moments are spins alone, and a site's is that within a sphere whose radius is about 0.4 of its atom's shortest bond.", "The values with spin–orbit coupling rest on a further run, with no atom moved and the spins started along c. All the others leave it out."], "caution": "Some of these results are doubtful; see the notes after them.", "structure": {"cell": {"a": 3.788, "c": 20.39}, "sites": [["Ca", "3a", 0, 0, 0], ["Ta", "3b", 0, 0, 0.5], ["As", "6c", 0, 0, 0.24]], "relaxed_in": "r²SCAN", "starting_structure": "a calculated one from the Alexandria database"}, "values": {"magnetic_order": "antiferromagnetic", "kind_of_order_is_decided_in_this_method": false, "net_moment_μB_per_formula_unit": 0.0, "site_moments_μB": {"Ta": [0.15, -0.15]}, "with_spin_orbit": {"sizes_of_spin_moments_μB": {"Ta": 0.28}}, "without_it_on_the_same_k_points": {"sizes_of_spin_moments_μB": {"Ta": 0.28}}, "list_of_orders": [{"order": "parallel spins", "energy_meV_per_magnetic_atom": 0}, {"order": "the ground state's order (spins opposed in all of the Ta–Ta pairs at 7.14 Å)", "energy_meV_per_magnetic_atom": 5.3}, {"order": "no moments", "energy_meV_per_magnetic_atom": 9.4}]}, "ground_state": {"method": "r²SCAN", "program": "dft", "energy_above_hull_meV_per_atom": 69}, "notes_on_the_results": {"notes": ["By their coarse meshes of k-points, the list's energies can be several meV off.", "The magnetic order is undecided, since the lowest states are too close to rank with confidence. The values are for one of them. Spins are parallel out to 6.56 Å, and opposed in all of the Ta–Ta pairs at 7.14 Å and in none at 7.58 Å. The spins form alternating (001) layers, 6.8 Å apart. DFT often gives a metal weak moments that the real one lacks, so this one's may not be real.", "This is the lowest state found from six collinear starts. The list's distances and energies, per Ta, are from rougher runs with fewer k-points, on the structure relaxed from parallel spins. With the full k-points, and relaxed only where that promised a gain, this state lies 0.7 meV per Ta below parallel spins. Relaxing this order promised next to no gain, so its structure is the one to which the parallel start relaxed."]}}